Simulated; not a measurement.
{"formula": "C14H13N3O2", "space_group": "P-1", "property": "Bader charges", "method": {"name": "r²SCAN+rVV10, with Bader's analysis of the density", "program": "our DFT code", "known_error": "In our tests on over 100 crystals, our DFT code's and VASP's mean charges of an element differed by 0.01 e in the median, and by about 0.3 e at most, in perchlorates, where our DFT code's match a calculation with all the electrons."}, "notes": ["Sites are numbered by element in the order of the structure's list, and are given only where an element's atoms differ by 0.05 e or more.", "A Bader charge is not an oxidation state: in a salt it's usually smaller, and in an alloy it also counts how the atoms share the space.", "Our own script averages the atoms' charges, and gives any maximum of the density on a bond between two like atoms of a non-metal or metalloid to those atoms.", "The remaining notes are on the crystal's structure and ground state.", "In a crystal of molecules, the gap in r²SCAN+rVV10 was typically 35 to 45% narrower than by G₀W₀ in our tests."], "values": {"mean_charges_e": {"C": 0.38, "H": 0.07, "O": -1.19, "N": -1.32}, "charges_of_unlike_sites_e": {"C1": 0.56, "C2": -0.03, "C3": -0.03, "C4": -0.03, "C5": 0.0, "C6": 0.55, "C7": 0.43, "C8": -0.03, "C9": -0.03, "C10": 1.42, "C11": 0.56, "C12": -0.03, "C13": 1.51, "C14": 0.54, "H1": 0.06, "H2": 0.02, "H3": 0.09, "H4": 0.03, "H5": 0.08, "H6": 0.04, "H7": 0.02, "H8": 0.11, "H9": 0.13, "H10": 0.09, "H11": 0.07, "H12": 0.11, "H13": 0.1, "O1": -1.15, "O2": -1.22, "N1": -1.3, "N2": -1.3, "N3": -1.37}, "mean_basin_volumes_Å3": {"C": 9.7, "H": 6.2, "O": 15.4, "N": 15.3}}, "structure": {"cell": {"a": 7.486, "b": 8.282, "c": 10.957, "alpha": 80.03, "beta": 71.29, "gamma": 70.56}, "sites": [["C", "2i", 0.0216, 0.2002, 0.2129], ["C", "2i", 0.0803, 0.3078, 0.4134], ["C", "2i", 0.0927, 0.7329, 0.5667], ["C", "2i", 0.1228, 0.7887, 0.6688], ["C", "2i", 0.1327, 0.7646, 0.2275], ["C", "2i", 0.2172, 0.2902, 0.2917], ["C", "2i", 0.2491, 0.7123, 0.0931], ["C", "2i", 0.332, 0.1665, 0.8749], ["C", "2i", 0.3356, 0.3172, 0.7965], ["C", "2i", 0.3736, 0.8497, 0.8905], ["C", "2i", 0.3785, 0.0163, 0.8152], ["C", "2i", 0.3836, 0.3123, 0.6635], ["C", "2i", 0.4066, 0.331, 0.2719], ["C", "2i", 0.4305, 0.1554, 0.6133], ["H", "2i", 0.0029, 0.1573, 0.1307], ["H", "2i", -0.0159, 0.848, 0.2301], ["H", "2i", 0.1129, 0.3513, 0.4892], ["H", "2i", 0.1206, 0.6503, 0.292], ["H", "2i", 0.2033, 0.7194, 0.4736], ["H", "2i", 0.1774, 0.647, 0.0532], ["H", "2i", 0.2067, 0.8321, 0.263], ["H", "2i", 0.2551, 0.8222, 0.6579], ["H", "2i", 0.2987, 0.1652, 0.9789], ["H", "2i", 0.3037, 0.4372, 0.8378], ["H", "2i", 0.3985, 0.6286, 0.0878], ["H", "2i", 0.3879, 0.4267, 0.5995], ["H", "2i", 0.4696, 0.1469, 0.5097], ["O", "2i", 0.2628, 0.8685, 0.012], ["O", "2i", 0.4219, 0.4081, 0.3521], ["N", "2i", 0.1891, 0.2377, 0.1925], ["N", "2i", 0.4287, 0.0098, 0.6871], ["N", "2i", 0.4529, 0.7023, 0.8448]], "relaxed_in": "r²SCAN+rVV10", "starting_structure": "a measured one from the Crystallography Open Database"}, "ground_state": {"method": "r²SCAN+rVV10", "program": "our DFT code", "energy_above_hull_meV_per_atom": 232, "magnetic_order": "none"}, "notes_on_the_results": {"notes": ["The basins leave out 3% of the cell, where the density is under 0.001 electrons per bohr³.", "The remaining notes are on the crystal's structure and ground state.", "Its volume ends 7% smaller than in the measured structure from which it began. The calculation leaves out thermal and zero-point expansion."]}, "run_times": {"this_property": ["Our DFT code, r²SCAN+rVV10 single point with Bader charges (64 atoms, 75 k-points): 40 s on 16 vCPUs (Intel Xeon)."]}}